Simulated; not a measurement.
{"formula": "CsLi2BS3", "space_group": "Pnma", "property": "phonon spectrum", "method": {"name": "harmonic phonons by finite displacements in r²SCAN", "program": "The DFT code for the forces and phonopy 4.13 for the interpolation, with our own scripts for the force constants and sums", "known_error": "In our tests of r²SCAN on insulators without moments, the highest optical frequency at Γ, without any longitudinal shift, was typically 1.3% from the measured one (91 crystals) and the entropy at 298 K 1.2% (62), with nine in ten within about 6 and 4%, but one soft polar mode was 30% too low."}, "notes": ["The force constants are from frozen waves at 8 distinct wavevectors, on a superlattice that is at least 16 Å across.", "The LO–TO splitting is from Born charges and ε∞ found by perturbation theory with r²SCAN.", "The optical frequencies at Γ are without the shift of the longitudinal modes.", "The sums over the modes are given whether or not the crystal survives to each temperature, and leave out anharmonicity and thermal expansion.", "An instability between the calculated wavevectors could be missed, as could a weak one to a uniform strain.", "The Debye temperature is that of a Debye spectrum with the same mean frequency, and can lie far from the usual one, which rests on the sound waves.", "The dispersion's lines are in the reciprocal axes of the conventional cell, and run from Γ up to the wave that doubles the primitive cell. A point with * is interpolated, which is least sure for the lowest branches, and can make a real mode imaginary. At ζ = 0 the longitudinal modes have their shift for that direction.", "Wavevectors q are in the reciprocal axes of the conventional cell.", "The remaining notes are on the crystal's structure and ground state.", "The gap in r²SCAN is typically 20 to 30% too narrow, by our tests."], "values": {"has_imaginary_modes": false, "highest_frequency_cm-1": 900, "optical_frequencies_at_gamma_cm-1": [32, 37, 38, 45, 47, 48, 48, 52, 53, 55, 56, 59, 60, 61, 62, 75, 82, 91, 92, 95, 102, 107, 108, 108, 110, 116, 121, 137, 148, 151, 157, 168, 171, 239, 246, 247, 256, 261, 268, 272, 279, 284, 285, 289, 297, 299, 306, 317, 324, 337, 349, 360, 362, 363, 364, 386, 390, 395, 402, 408, 414, 423, 425, 426, 441, 456, 463, 468, 471, 472, 473, 480, 484, 795, 805, 805, 815, 850, 862, 873, 876], "highest_longitudinal_frequency_at_gamma_cm-1": 900, "frequencies_at_zone_boundary_cm-1": {"q = (1/2, 0, 0)": [28, 28, 34, 34, 38, 38, 45, 45, 48, 48, 53, 53, 60, 60, 62, 62, 64, 64, 85, 85, 90, 90, 91, 91, 94, 94, 117, 117, 128, 128, 133, 133, 163, 163, 164, 164, 242, 242, 246, 246, 274, 274, 276, 276, 282, 282, 298, 298, 301, 301, 320, 320, 342, 342, 361, 361, 365, 365, 396, 396, 402, 402, 408, 408, 426, 426, 436, 436, 464, 464, 471, 471, 475, 475, 476, 476, 799, 799, 820, 820, 855, 855, 875, 875], "q = (0, 0, 1/2)": [30, 30, 36, 36, 42, 42, 46, 46, 53, 53, 56, 56, 62, 62, 75, 75, 82, 82, 86, 86, 88, 88, 93, 93, 100, 100, 110, 110, 123, 123, 128, 128, 159, 159, 161, 161, 243, 243, 250, 250, 268, 268, 275, 275, 280, 280, 295, 295, 299, 299, 323, 323, 341, 341, 361, 361, 365, 365, 387, 387, 410, 410, 412, 412, 423, 423, 435, 435, 460, 460, 472, 472, 473, 473, 484, 484, 799, 799, 819, 819, 860, 860, 869, 869], "q = (1/2, 0, 1/2)": [30, 30, 31, 31, 39, 39, 41, 41, 53, 53, 59, 59, 63, 63, 64, 64, 83, 83, 85, 85, 86, 86, 99, 99, 103, 103, 114, 114, 124, 124, 144, 144, 145, 145, 160, 160, 242, 242, 251, 251, 267, 267, 269, 269, 287, 287, 297, 297, 299, 299, 317, 317, 346, 346, 360, 360, 364, 364, 388, 388, 401, 401, 412, 412, 427, 427, 434, 434, 465, 465, 472, 472, 473, 473, 481, 481, 802, 802, 816, 816, 861, 861, 868, 868], "q = (0, 1/2, 0)": [33, 33, 34, 34, 43, 43, 46, 46, 48, 48, 52, 52, 58, 58, 63, 63, 78, 78, 79, 79, 94, 94, 94, 94, 103, 103, 105, 105, 127, 127, 142, 142, 158, 158, 162, 162, 245, 245, 255, 255, 265, 265, 271, 271, 290, 290, 295, 295, 306, 306, 307, 307, 350, 350, 356, 356, 376, 376, 397, 397, 401, 401, 402, 402, 428, 428, 433, 433, 460, 460, 472, 472, 472, 472, 477, 477, 793, 793, 805, 805, 867, 867, 890, 890], "q = (1/2, 1/2, 0)": [38, 38, 38, 38, 40, 40, 40, 40, 50, 50, 50, 50, 60, 60, 60, 60, 71, 71, 71, 71, 101, 101, 101, 101, 104, 104, 104, 104, 139, 139, 139, 139, 156, 156, 156, 156, 250, 250, 250, 250, 268, 268, 268, 268, 295, 295, 295, 295, 303, 303, 303, 303, 352, 352, 352, 352, 384, 384, 384, 384, 404, 404, 404, 404, 431, 431, 431, 431, 469, 469, 469, 469, 473, 473, 473, 473, 800, 800, 800, 800, 878, 878, 878, 878], "q = (0, 1/2, 1/2)": [38, 38, 39, 39, 44, 44, 45, 45, 50, 50, 55, 55, 68, 68, 70, 70, 83, 83, 85, 85, 87, 87, 90, 90, 107, 107, 111, 111, 128, 128, 146, 146, 148, 148, 158, 158, 240, 240, 257, 257, 265, 265, 270, 270, 288, 288, 297, 297, 304, 304, 309, 309, 349, 349, 353, 353, 376, 376, 381, 381, 402, 402, 411, 411, 433, 433, 434, 434, 460, 460, 472, 472, 472, 472, 477, 477, 796, 796, 803, 803, 865, 865, 882, 882], "q = (1/2, 1/2, 1/2)": [38, 38, 38, 38, 45, 45, 45, 45, 52, 52, 52, 52, 75, 75, 75, 75, 81, 81, 81, 81, 91, 91, 91, 91, 104, 104, 104, 104, 142, 142, 142, 142, 150, 150, 150, 150, 247, 247, 247, 247, 269, 269, 269, 269, 290, 290, 290, 290, 307, 307, 307, 307, 353, 353, 353, 353, 381, 381, 381, 381, 401, 401, 401, 401, 434, 434, 434, 434, 470, 470, 470, 470, 473, 473, 473, 473, 800, 800, 800, 800, 873, 873, 873, 873]}, "dispersion_cm-1": {"(ζ, 0, 0)": {"ζ = 0": [0, 0, 0, 32, 37, 38, 45, 47, 48, 49, 52, 53, 55, 56, 59, 60, 62, 74, 75, 81, 91, 92, 95, 102, 107, 108, 108, 116, 119, 121, 137, 148, 152, 157, 168, 171, 239, 246, 247, 256, 261, 268, 272, 284, 284, 285, 289, 299, 299, 306, 317, 324, 337, 349, 360, 362, 363, 364, 390, 395, 401, 408, 414, 420, 423, 425, 426, 441, 456, 463, 468, 471, 473, 473, 480, 484, 795, 805, 815, 823, 850, 862, 873, 876], "ζ = 1/4*": [18, 20, 27, 31, 38, 38, 46, 47, 48, 48, 49, 54, 55, 59, 61, 62, 62, 75, 76, 78, 91, 93, 94, 95, 101, 103, 117, 119, 120, 123, 134, 143, 156, 159, 167, 169, 240, 246, 246, 250, 268, 270, 275, 279, 282, 287, 292, 298, 298, 312, 312, 324, 338, 346, 362, 363, 363, 364, 392, 396, 400, 408, 410, 411, 424, 428, 430, 440, 459, 466, 467, 471, 473, 474, 478, 482, 796, 803, 817, 822, 851, 860, 874, 876], "ζ = 1/2": [28, 28, 34, 34, 38, 38, 45, 45, 48, 48, 53, 53, 60, 60, 62, 62, 64, 64, 85, 85, 90, 90, 91, 91, 94, 94, 117, 117, 128, 128, 133, 133, 163, 163, 164, 164, 242, 242, 246, 246, 274, 274, 276, 276, 282, 282, 298, 298, 301, 301, 320, 320, 342, 342, 361, 361, 365, 365, 396, 396, 402, 402, 408, 408, 426, 426, 436, 436, 464, 464, 471, 471, 475, 475, 476, 476, 799, 799, 820, 820, 855, 855, 875, 875]}, "(0, ζ, 0)": {"ζ = 0": [0, 0, 0, 32, 37, 38, 47, 48, 49, 52, 53, 55, 56, 56, 59, 60, 61, 62, 75, 81, 91, 92, 97, 102, 107, 108, 108, 110, 116, 121, 137, 151, 151, 157, 168, 171, 239, 246, 251, 256, 261, 268, 272, 279, 284, 288, 289, 297, 299, 306, 317, 324, 337, 349, 360, 363, 364, 386, 390, 395, 402, 403, 408, 414, 423, 425, 426, 441, 456, 463, 468, 471, 472, 473, 480, 484, 795, 805, 805, 815, 850, 873, 876, 900], "ζ = 1/4*": [20, 22, 31, 37, 38, 40, 43, 48, 49, 51, 52, 56, 56, 58, 61, 63, 66, 70, 74, 81, 92, 94, 96, 98, 103, 107, 108, 109, 120, 122, 141, 145, 153, 160, 164, 168, 242, 246, 256, 259, 259, 259, 273, 279, 290, 290, 291, 294, 298, 302, 316, 319, 341, 351, 356, 362, 368, 385, 389, 396, 402, 402, 405, 409, 426, 427, 428, 439, 457, 462, 470, 472, 472, 473, 478, 481, 793, 800, 804, 811, 856, 874, 879, 898], "ζ = 1/2": [33, 33, 34, 34, 43, 43, 46, 46, 48, 48, 52, 52, 58, 58, 63, 63, 78, 78, 79, 79, 94, 94, 94, 94, 103, 103, 105, 105, 127, 127, 142, 142, 158, 158, 162, 162, 245, 245, 255, 255, 265, 265, 271, 271, 290, 290, 295, 295, 306, 306, 307, 307, 350, 350, 356, 356, 376, 376, 397, 397, 401, 401, 402, 402, 428, 428, 433, 433, 460, 460, 472, 472, 472, 472, 477, 477, 793, 793, 805, 805, 867, 867, 890, 890]}, "(0, 0, ζ)": {"ζ = 0": [0, 0, 0, 32, 37, 38, 45, 47, 48, 49, 52, 53, 55, 56, 59, 61, 61, 62, 81, 90, 91, 92, 95, 102, 107, 108, 108, 110, 116, 121, 139, 148, 151, 157, 168, 171, 239, 246, 247, 259, 261, 268, 272, 279, 284, 285, 289, 297, 301, 306, 317, 324, 337, 349, 360, 362, 363, 364, 386, 392, 402, 408, 414, 421, 423, 425, 426, 441, 456, 463, 471, 472, 473, 474, 481, 484, 795, 805, 805, 831, 850, 862, 873, 876], "ζ = 1/4*": [20, 25, 32, 36, 38, 38, 46, 47, 48, 48, 53, 59, 60, 64, 64, 66, 67, 70, 80, 91, 92, 93, 94, 100, 100, 106, 106, 108, 116, 122, 141, 144, 148, 157, 165, 168, 240, 246, 246, 257, 262, 270, 275, 275, 280, 284, 292, 294, 299, 311, 315, 324, 337, 346, 361, 363, 363, 364, 386, 390, 405, 408, 413, 418, 422, 425, 429, 440, 457, 462, 472, 472, 473, 475, 482, 484, 796, 801, 810, 827, 853, 864, 869, 874], "ζ = 1/2": [30, 30, 36, 36, 42, 42, 46, 46, 53, 53, 56, 56, 62, 62, 75, 75, 82, 82, 86, 86, 88, 88, 93, 93, 100, 100, 110, 110, 123, 123, 128, 128, 159, 159, 161, 161, 243, 243, 250, 250, 268, 268, 275, 275, 280, 280, 295, 295, 299, 299, 323, 323, 341, 341, 361, 361, 365, 365, 387, 387, 410, 410, 412, 412, 423, 423, 435, 435, 460, 460, 472, 472, 473, 473, 484, 484, 799, 799, 819, 819, 860, 860, 869, 869]}}, "density_of_states": {"bin_width_cm-1": 50, "percent_of_modes": [11, 18, 10, 4, 3, 12, 6, 8, 9, 10, 0, 0, 0, 0, 0, 2, 3, 5]}, "mean_frequency_cm-1": 289, "mean_frequency_by_element_cm-1": {"Cs": 47, "Li": 337, "B": 631, "S": 224}, "debye_temperature_of_the_mean_frequency_K": 554, "widest_gap_cm-1": 309, "branch_groups": [{"branches": 36, "range_cm-1": [0, 171], "kinetic_energy_percent": {"S": 58, "Cs": 33}}, {"branches": 16, "range_cm-1": [239, 324], "kinetic_energy_percent": {"Li": 55, "S": 42}}, {"branches": 16, "range_cm-1": [337, 441], "kinetic_energy_percent": {"Li": 74, "S": 25}}, {"branches": 8, "range_cm-1": [456, 484], "kinetic_energy_percent": {"B": 44, "S": 38, "Li": 17}}, {"branches": 4, "range_cm-1": [793, 831], "kinetic_energy_percent": {"B": 83, "S": 16}}, {"branches": 4, "range_cm-1": [850, 900], "kinetic_energy_percent": {"B": 84, "S": 15}}], "zero_point_energy_meV_per_atom": 53.7, "vibrational_free_energy_meV_per_atom": {"50 K": 53, "100 K": 49, "200 K": 31, "298 K": 6, "600 K": -111, "1000 K": -322}, "vibrational_entropy_J_per_K_mol_atoms": {"50 K": 5.0, "100 K": 11.2, "200 K": 21.2, "298 K": 28.8, "600 K": 44.3, "1000 K": 56.6}, "isochoric_heat_capacity_J_per_K_mol_atoms": {"50 K": 6.9, "100 K": 11.4, "200 K": 17.5, "298 K": 20.4, "600 K": 23.5, "1000 K": 24.4}, "isochoric_specific_heat_at_298_K_J_per_g_K": 0.564, "mean_on_site_force_constant_N_per_m": {"Cs": 20, "Li": 50, "B": 295, "S": 154}, "rms_displacement_along_one_axis_at_298_K_Å": {"Cs": 0.177, "Li": 0.149, "B": 0.125, "S": 0.149}, "rms_displacement_along_one_axis_at_0_K_Å": {"Cs": 0.054, "Li": 0.092, "B": 0.064, "S": 0.064}, "rms_displacement_by_axis_at_298_K_Å": {"Cs": {"a": 0.191, "b": 0.175, "c": 0.165}, "Li": {"a": 0.146, "b": 0.148, "c": 0.152}, "B": {"a": 0.13, "b": 0.128, "c": 0.117}, "S": {"a": 0.165, "b": 0.128, "c": 0.152}}}, "structure": {"cell": {"a": 10.023, "b": 8.005, "c": 8.074}, "sites": [["Cs", "4c", 0.0053, 0.25, 0.0578], ["Li", "8d", 0.1319, 0.038, 0.5356], ["B", "4c", 0.3316, 0.25, 0.846], ["S", "4c", 0.4596, 0.25, 0.0106], ["S", "8d", 0.23, 0.549, 0.2749]], "relaxed_in": "r²SCAN", "starting_structure": "a measured one from the Crystallography Open Database"}, "ground_state": {"method": "r²SCAN", "program": "dft", "energy_above_hull_meV_per_atom": 0, "magnetic_order": "none"}, "notes_on_the_results": {"notes": ["The zone's boundary is listed only where a wave doubles the cell. The softest mode there has 91% of its kinetic energy on Cs, and moves the atoms mostly along b. Cs moves furthest."]}, "run_times": {"this_property": ["r²SCAN single point (28 atoms, 16 k-points): 21 s on 4 vCPUs (AMD EPYC).", "r²SCAN single point, 104 runs: from 7 s (28 atoms, 16 k-points) to 19 s (56 atoms, 2×2×2 k-mesh) on 16 vCPUs (AMD EPYC), summing to 23 min.", "r²SCAN DFPT permittivity and Born charges with their ground state (28 atoms, 3×3×3 k-mesh, further k-points of its own for the field's response): 28 s on 16 vCPUs (AMD EPYC).", "phonopy, phonon spectrum and thermal properties from given force constants (28 atoms): 9 s on 4 vCPUs (Intel Xeon).", "phonopy, phonon density of states from given force constants (28 atoms): 3 s on 4 vCPUs (Intel Xeon).", "phonopy, phonon dispersion from given force constants (28 atoms): 2 s on 4 vCPUs (Intel Xeon).", "Together these used 6.2 vCPU-hours."]}}